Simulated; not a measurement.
{"formula": "Hf6CrGa2", "space_group": "P-62m", "property": "altermagnetism and spin splitting", "method": {"name": "r²SCAN", "program": "dft", "known_error": "Its classing of a given order agreed with a second analysis for all 137 antiferromagnets in our tests, so it is as sure as the calculated order and structure."}, "notes": ["The values leave out spin–orbit coupling.", "The remaining notes are on the crystal's structure and ground state.", "r²SCAN puts the magnetic metals Cr, Fe and Co too low in energy beside many of their compounds, so one that has been made can seem unstable, most of all where that element is among its competing phases.", "r²SCAN can give a metal moments that are too large, or that the real one lacks, and can choose the wrong order."], "values": {"is_altermagnet": false, "largest_spin_moment_within_a_sphere_μB": 2.41}, "structure": {"cell": {"a": 7.719, "c": 3.433}, "sites": [["Hf", "3f", 0.3931, 0, 0], ["Hf", "3g", 0.739, 0, 0.5], ["Cr", "1a", 0, 0, 0], ["Ga", "2d", "1/3", "2/3", 0.5]], "relaxed_in": "r²SCAN", "starting_structure": "a calculated one from the Alexandria database"}, "ground_state": {"method": "r²SCAN", "program": "dft", "energy_above_hull_meV_per_atom": 70, "magnetic_order": "antiferromagnetic"}, "notes_on_the_results": {"notes": ["In the calculated order, spins are opposed in all of the Cr–Cr pairs at 3.43 Å. The real crystal's pattern can be another.", "It isn't an altermagnet, since a translation takes one spin's atoms to the other's, which makes the two spins' bands the same at every k-point. None of the orders that were searched is one."]}}